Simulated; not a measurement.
{"formula": "CoF2", "space_group": "Pa-3", "property": "altermagnetism and spin splitting", "method": {"name": "r²SCAN+U (U = 2.3 eV on Co)", "program": "dft", "known_error": "Its classing of a given order agreed with a second analysis for all 137 antiferromagnets in our tests, and r²SCAN overstated the largest splitting by 40% in the one metal that we set against photoemission (Yang et al., arXiv:2405.12575)."}, "notes": ["These values belong to the calculated collinear order, which may well not be the real one, and another order would have others.", "A mean splitting is over a k-mesh with points where symmetry allows no splitting, which in our tests made it typically 5% too low, and can hide most of a small one.", "The remaining notes are on the crystal's structure and ground state.", "In our tests on five chlorides and bromides, the gap in r²SCAN with a U was up to 1.5 eV too narrow. We have tested no fluoride, whose gap may be several eV too narrow.", "r²SCAN+U can choose the wrong magnetic order, or give one to a crystal that really has none."], "caution": "Some of these results are doubtful; see the notes after them.", "values": {"is_altermagnet": true, "largest_spin_moment_within_a_sphere_μB": 2.66, "wave_type": "d", "mean_splitting_in_the_top_1_eV_of_filled_states_eV": 0.026, "mean_splitting_in_the_bottom_1_eV_of_empty_states_eV": 0.006, "largest_splitting_in_those_filled_states_eV": 0.149, "is_clearly_below_other_sorts_of_order": false, "best_other_order_less_best_altermagnet_meV_per_magnetic_atom": 0.1}, "measured": ["Measured on CoF2 (rutile, P42/mnm): ordered moment 2.57 μB (powder, for Co, neutron diffraction)."], "structure": {"cell": {"a": 5.052}, "sites": [["Co", "4a", 0, 0, 0], ["F", "8c", 0.3342, 0.3342, 0.3342]], "relaxed_in": "r²SCAN+U (U = 2.3 eV on Co)", "starting_structure": "a calculated one from the Materials Cloud three-dimensional crystals database, as copied in the data set Massive Atomic Diversity"}, "ground_state": {"method": "r²SCAN+U", "program": "dft", "energy_above_hull_meV_per_atom": 25, "magnetic_order": "antiferromagnetic"}, "notes_on_the_results": {"notes": ["In the calculated order, spins are opposed in 2/3 of the Co–Co pairs at 3.57 Å and in none at 5.05 Å. The real crystal's pattern can be another.", "It is an altermagnet, of d-wave type. No translation or inversion takes one spin's atoms to the other's, but a twofold screw rotation does. So the two spins' bands are split, with a sign that changes across two surfaces through Γ. Of the orders that were searched, the best that isn't an altermagnet lies within 0.5 meV per Co of it, which is too close to rank. That compares the best order of each sort on the structure and k-points of the search's rougher runs, and so leaves out what each gains by relaxing. The two oppose about the same shares of the near pairs of spins, so a list of orders by those shares may show them as one. An order that alternates from cell to cell is no altermagnet. For each of the 7 distinct ways to double the cell, the one that is most like this order was also run, with no atom moved from this order's own relaxed structure. The lowest of those, which alternates across the (100) planes, lies within 0.5 meV per Co of it, which is too close to rank. The energy that is given for the best other order counts the lowest of the doubled cells too.", "The splittings leave out spin–orbit coupling, and are between each band and the same band of the other spin at its k-point. The largest splitting found in the top 1 eV of the filled states is 0.15 eV, between −0.98 and −0.84 eV from the valence top, at a point near k = (0.33, 0.33, 0.17). Bands are paired in order of energy, which understates a splitting where they cross. Here k is in the reciprocal axes of the conventional cell.", "The remaining notes are on the crystal's structure and ground state.", "The crystal lies 25 meV per atom above another structure of this formula, a measured one (COD 2103614) in space group P4_2/mnm."]}, "run_times": {"this_property": ["r²SCAN+U single point, 4 runs (spin-polarised): from 18 s (12 atoms, 128 k-points) to 36 s (24 atoms, 64 k-points) on 4 vCPUs (AMD EPYC), summing to 2.0 min.", "r²SCAN+U single point, 4 runs (24 atoms, spin-polarised): from 9 s (4×4×4 k-mesh) to 18 s (64 k-points) on 16 vCPUs (AMD EPYC), summing to 60 s.", "Together these used 24 vCPU-minutes."]}}